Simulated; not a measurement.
{"material": "amorphous Sc₀.₆Tb₀.₄O₁.₅ on Si", "family": "amorphous insulators on silicon, germanium and other cubic channels", "design": {"channel": "Si", "host": "Sc", "guest": "Tb", "share": 0.4, "nitrogen": 0}, "what": "one periodic stack of amorphous Sc₀.₆Tb₀.₄O₁.₅ and Si(001), with two interfaces", "formula": "Sc28Tb18O85Si88", "method": "A stack is periodic, with two abrupt interfaces on Si(001), and has no native oxide, interlayer, hydrogen or fixed charge. The insulator has just enough extra anions to take the electrons of the faces' cut bonds. The insulator was melted and quenched between the faces by the learned potential PET-MAD, with every mass set to 25 u, under restraints that keep the channel whole, its back bonds free of anions, the anions apart and the film unpolarised. Then r²SCAN relaxed it for up to about eight steps at one k-point, with the channel's inner planes held, and lined up the two sides by the potentials at their atoms. The insulator's edges are medians over 6 cells of the glass alone, which PET-MAD quenched and r²SCAN relaxed. They are from PBE0 with 1/ε∞ of exact exchange, in one snapshot of PET-MAD's zero-point and 300 K vibrations. The channel's edges are HSE06's at r²SCAN's lattice, with the valence edge raised as spin–orbit coupling raises r²SCAN's. The code is our DFT code, but for the channel's lattice and spin–orbit shift and the glass's ε∞, which are VASP's.", "check_against_measurements": {"summary": "This method failed its check, against internal photoemission from one group on 12 channels and photoemission from seven groups on silicon. Between channels, a change in the insulator's conduction edge over the channel's valence edge was 0.68 eV off (root mean square), where 0.5 was allowed and predicting no change gives 0.70. A change of insulator was 0.69 eV off for electrons, against 0.64, and 0.87 for holes, against 0.92. Without silica, both were about twice as far off as predicting no change. Against internal photoemission, the conduction edges of insulators other than silica lay 0.5 eV too low on silicon, on average, and 0.5 eV too high on germanium. Barriers for holes were 0.7 eV too high on average, and Al₂O₃'s and HfO₂'s on silicon 0.9 to 2.3 eV too high. Nine of the alloy channels weren't compared, SiGe among them. The channel's gap, which the barrier for electrons subtracts, is unchecked, as are the density, the permittivity and the bonds.", "properties": {}}, "known_limit": "Where our DFT code holds a lanthanide's 4f shell in the core, it uses pslibrary's PAW files with an added f projector. That projector was set by agreement with VASP, so a repeat in VASP isn't wholly independent.", "caveats": ["The potential feels no long-range field, and it sets where the ions near the interface end up, and so the interface's dipole. Melting eight pairs again in r²SCAN moved their mean barriers by up to 0.7 eV, and the standard errors leave that out.", "A stack has a gap if r²SCAN gives it over 0.3 eV at its one k-point. The others are averaged in, and the mean is unsound if they are the majority.", "The learned potential treated Tb as Y. DFT has Tb with its 4f shell in the core, so the edges leave out any 4f levels.", "By our own rule, a cell is partly crystallised if its cations' strongest Bragg peak is over half a perfect crystal's. Glassy ones have 0.15 to 0.4 of it, and some lie between.", "The hybrid's gaps of these glasses can miss those of real films by about 2 eV either way. Silica's is 9.9 eV against a measured 8.9 (Afanas'ev and Stesmans, 2000)."], "against_photoemission": "This very pair wasn't compared. In the check's Sc₂O₃ on Si, the insulator's conduction edge over the channel's valence edge is 0.33 eV below one group's measured value, and the barrier for holes is 0.51 eV above what follows from that group's gap of the insulator. This design may miss by another amount.", "this_stack": {"electron_barrier_ev": 1.507, "hole_barrier_ev": 2.982, "r2scan_gap_at_one_k_point_ev": 1.06}, "mean_of_all_stacks": {"electron_barrier_ev": 1.682, "hole_barrier_ev": 2.811, "percent_with_a_gap": 90.0}, "partly_crystallised": false, "strongest_bragg_peak_of_the_cations": 0.253, "mean_atom_of_the_channel_faces": {"bonds_to_insulator_anions": 2.0, "bonds_to_insulator_cations": 0.0, "bonds_along_the_face": 0.0, "share_with_under_four_bonds": 0.0}, "largest_force_left_ev_angstrom": 0.069, "quench_ps": 13.8, "structure_from_learned_potential": {"lattice_angstrom": [[10.88, 0.0, 0.0], [0.0, 10.88, 0.0], [0.0, 0.0, 31.13]], "sites_fractional": [["Si", 0.9806, 0.9728, 0.4402], ["Si", 0.2918, 0.2524, 0.446], ["Si", 0.0009, 0.5339, 0.4385], ["Si", 0.2142, 0.7333, 0.436], ["Si", 0.527, 0.0076, 0.4403], ["Si", 0.7296, 0.2204, 0.4454], ["Si", 0.4865, 0.4756, 0.4462], ["Si", 0.7648, 0.7809, 0.4312], ["Si", 0.1262, 0.3708, 0.4041], ["Si", 0.3831, 0.1191, 0.3956], ["Si", 0.1168, 0.8741, 0.3913], ["Si", 0.373, 0.6194, 0.3992], ["Si", 0.6276, 0.3714, 0.3995], ["Si", 0.8753, 0.1237, 0.3983], ["Si", 0.6258, 0.8843, 0.389], ["Si", 0.8724, 0.6326, 0.3898], ["Si", 0.0019, 0.2521, 0.3544], ["Si", 0.251, 0.0005, 0.351], ["Si", 0.9993, 0.7508, 0.3467], ["Si", 0.247, 0.4951, 0.3537], ["Si", 0.5027, 0.2507, 0.3515], ["Si", 0.7554, 0.007, 0.3487], ["Si", 0.4961, 0.7473, 0.3515], ["Si", 0.7466, 0.4964, 0.3513], ["Si", 0.125, 0.125, 0.3058], ["Si", 0.375, 0.375, 0.3058], ["Si", 0.125, 0.625, 0.3058], ["Si", 0.375, 0.875, 0.3058], ["Si", 0.625, 0.125, 0.3058], ["Si", 0.875, 0.375, 0.3058], ["Si", 0.625, 0.625, 0.3058], ["Si", 0.875, 0.875, 0.3058], ["Si", 0.0, 0.0, 0.2621], ["Si", 0.25, 0.25, 0.2621], ["Si", 0.0, 0.5, 0.2621], ["Si", 0.25, 0.75, 0.2621], ["Si", 0.5, 0.0, 0.2621], ["Si", 0.75, 0.25, 0.2621], ["Si", 0.5, 0.5, 0.2621], ["Si", 0.75, 0.75, 0.2621], ["Si", 0.125, 0.375, 0.2184], ["Si", 0.375, 0.125, 0.2184], ["Si", 0.125, 0.875, 0.2184], ["Si", 0.375, 0.625, 0.2184], ["Si", 0.625, 0.375, 0.2184], ["Si", 0.875, 0.125, 0.2184], ["Si", 0.625, 0.875, 0.2184], ["Si", 0.875, 0.625, 0.2184], ["Si", 0.0, 0.25, 0.1747], ["Si", 0.25, 0.0, 0.1747], ["Si", 0.0, 0.75, 0.1747], ["Si", 0.25, 0.5, 0.1747], ["Si", 0.5, 0.25, 0.1747], ["Si", 0.75, 0.0, 0.1747], ["Si", 0.5, 0.75, 0.1747], ["Si", 0.75, 0.5, 0.1747], ["Si", 0.125, 0.125, 0.1311], ["Si", 0.375, 0.375, 0.1311], ["Si", 0.125, 0.625, 0.1311], ["Si", 0.375, 0.875, 0.1311], ["Si", 0.625, 0.125, 0.1311], ["Si", 0.875, 0.375, 0.1311], ["Si", 0.625, 0.625, 0.1311], ["Si", 0.875, 0.875, 0.1311], ["Si", 0.9951, 0.0029, 0.088], ["Si", 0.2561, 0.2477, 0.086], ["Si", 0.9956, 0.5004, 0.0872], ["Si", 0.2515, 0.7492, 0.0877], ["Si", 0.5019, 0.9969, 0.0856], ["Si", 0.7468, 0.2551, 0.0863], ["Si", 0.4966, 0.4985, 0.0868], ["Si", 0.7548, 0.7501, 0.0854], ["Si", 0.1314, 0.3836, 0.0462], ["Si", 0.3718, 0.1113, 0.0393], ["Si", 0.1171, 0.8708, 0.047], ["Si", 0.3707, 0.6208, 0.043], ["Si", 0.6163, 0.3754, 0.0406], ["Si", 0.877, 0.1336, 0.0435], ["Si", 0.6347, 0.8792, 0.0409], ["Si", 0.8688, 0.6151, 0.0395], ["Si", 0.0318, 0.2407, 0.004], ["Si", 0.2098, 0.0044, 0.9985], ["Si", 0.0155, 0.7313, 0.0024], ["Si", 0.2219, 0.5232, 0.9965], ["Si", 0.5095, 0.2286, 0.9972], ["Si", 0.7371, 0.035, 0.9968], ["Si", 0.5157, 0.7324, 0.0047], ["Si", 0.7168, 0.5167, 0.9933], ["Sc", 0.4535, 0.7413, 0.7676], ["O", 0.7458, 0.9664, 0.5725], ["Sc", 0.2781, 0.2599, 0.8289], ["O", 0.4467, 0.801, 0.9668], ["Sc", 0.2483, 0.4646, 0.5722], ["O", 0.4372, 0.1975, 0.8579], ["O", 0.9441, 0.5229, 0.7815], ["O", 0.3836, 0.3689, 0.4572], ["O", 0.2686, 0.8594, 0.6436], ["O", 0.3921, 0.8484, 0.5596], ["O", 0.2838, 0.4616, 0.7018], ["Sc", 0.1107, 0.8682, 0.7779], ["O", 0.7448, 0.0249, 0.7245], ["Sc", 0.4099, 0.8892, 0.6809], ["O", 0.0769, 0.3662, 0.7216], ["O", 0.1062, 0.6368, 0.4587], ["O", 0.584, 0.5176, 0.7191], ["Tb", 0.1154, 0.3741, 0.9031], ["Tb", 0.7262, 0.1637, 0.57], ["O", 0.5319, 0.5374, 0.8824], ["O", 0.9769, 0.8018, 0.9587], ["Tb", 0.9175, 0.8671, 0.5854], ["O", 0.7482, 0.445, 0.8329], ["O", 0.4045, 0.367, 0.5602], ["Tb", 0.7203, 0.5592, 0.7742], ["O", 0.6482, 0.2545, 0.8907], ["Sc", 0.7337, 0.1839, 0.7574], ["O", 0.611, 0.6225, 0.9886], ["O", 0.1135, 0.8185, 0.5577], ["O", 0.8947, 0.6811, 0.5513], ["O", 0.7876, 0.6957, 0.8327], ["O", 0.3089, 0.2023, 0.7624], ["O", 0.5818, 0.2173, 0.7215], ["O", 0.6088, 0.0764, 0.7957], ["O", 0.8201, 0.625, 0.7153], ["O", 0.0982, 0.0385, 0.8027], ["O", 0.0714, 0.6111, 0.707], ["O", 0.0493, 0.0077, 0.4841], ["O", 0.2879, 0.1708, 0.4901], ["Sc", 0.741, 0.6211, 0.5177], ["O", 0.2738, 0.621, 0.5372], ["O", 0.4825, 0.3767, 0.6528], ["O", 0.7587, 0.4622, 0.5559], ["O", 0.2951, 0.7103, 0.8925], ["Tb", 0.3462, 0.0988, 0.9156], ["O", 0.0079, 0.0125, 0.6209], ["O", 0.1576, 0.1459, 0.6805], ["O", 0.4448, 0.2586, 0.9503], ["O", 0.3191, 0.4147, 0.8624], ["Tb", 0.1733, 0.5165, 0.7631], ["O", 0.2089, 0.3502, 0.6256], ["O", 0.1426, 0.6975, 0.7994], ["O", 0.6838, 0.7281, 0.4706], ["Sc", 0.9234, 0.3836, 0.8247], ["O", 0.4575, 0.7201, 0.6977], ["O", 0.9888, 0.3086, 0.96], ["O", 0.8687, 0.7579, 0.6449], ["O", 0.0236, 0.807, 0.8745], ["Sc", 0.7158, 0.5699, 0.8816], ["O", 0.5785, 0.8981, 0.6466], ["O", 0.4348, 0.0757, 0.6863], ["Tb", 0.7513, 0.8853, 0.789], ["O", 0.0758, 0.4456, 0.5426], ["Tb", 0.2123, 0.9654, 0.5206], ["Sc", 0.1313, 0.4925, 0.6594], ["Sc", 0.0796, 0.6378, 0.5318], ["Sc", 0.6019, 0.1012, 0.8596], ["O", 0.361, 0.5811, 0.7821], ["O", 0.9525, 0.4358, 0.651], ["O", 0.2288, 0.1154, 0.5733], ["Sc", 0.3693, 0.5965, 0.8463], ["Tb", 0.073, 0.2047, 0.6076], ["O", 0.7508, 0.4613, 0.9454], ["Tb", 0.329, 0.2663, 0.679], ["Tb", 0.5007, 0.7872, 0.9004], ["O", 0.6043, 0.6948, 0.5557], ["O", 0.6956, 0.7375, 0.9113], ["O", 0.6213, 0.1184, 0.4561], ["Tb", 0.4522, 0.7347, 0.5028], ["O", 0.9327, 0.8156, 0.773], ["O", 0.6732, 0.5447, 0.6387], ["O", 0.2288, 0.9484, 0.9493], ["Sc", 0.9575, 0.7493, 0.7063], ["Sc", 0.9238, 0.4611, 0.7159], ["O", 0.8052, 0.9977, 0.8517], ["O", 0.3833, 0.5893, 0.6164], ["Tb", 0.5442, 0.5037, 0.5837], ["Sc", 0.2705, 0.7359, 0.5931], ["Sc", 0.1362, 0.9735, 0.662], ["O", 0.6357, 0.1472, 0.9856], ["O", 0.7786, 0.3602, 0.7333], ["Sc", 0.9766, 0.6658, 0.8287], ["O", 0.2672, 0.8094, 0.4765], ["O", 0.8014, 0.0268, 0.9492], ["Sc", 0.5641, 0.9111, 0.5791], ["O", 0.1976, 0.1915, 0.8834], ["O", 0.6973, 0.2103, 0.6391], ["Tb", 0.8608, 0.5654, 0.6115], ["O", 0.6396, 0.7538, 0.7556], ["O", 0.1314, 0.6448, 0.9822], ["O", 0.9971, 0.5112, 0.8685], ["O", 0.915, 0.2363, 0.5682], ["Sc", 0.3804, 0.192, 0.5488], ["O", 0.5279, 0.0944, 0.5684], ["O", 0.1267, 0.1289, 0.9898], ["O", 0.4797, 0.7454, 0.8309], ["Sc", 0.6456, 0.3684, 0.6829], ["Sc", 0.6303, 0.0764, 0.6742], ["Tb", 0.806, 0.2544, 0.9309], ["Sc", 0.4873, 0.3576, 0.8926], ["Sc", 0.4306, 0.5421, 0.6805], ["O", 0.4863, 0.9301, 0.4817], ["Sc", 0.9049, 0.3717, 0.5255], ["O", 0.7812, 0.2594, 0.4925], ["O", 0.9027, 0.1997, 0.79], ["O", 0.9347, 0.2526, 0.877], ["Tb", 0.8455, 0.8604, 0.9065], ["Tb", 0.0961, 0.1915, 0.751], ["O", 0.1203, 0.3361, 0.8079], ["Sc", 0.9603, 0.1021, 0.84], ["O", 0.388, 0.9127, 0.7496], ["O", 0.5036, 0.9865, 0.8951], ["O", 0.5364, 0.5357, 0.491], ["O", 0.0875, 0.8897, 0.7147], ["Sc", 0.1524, 0.7834, 0.9192], ["O", 0.2398, 0.4491, 0.9527], ["O", 0.1265, 0.6022, 0.6067], ["O", 0.9094, 0.5158, 0.4801], ["Sc", 0.4523, 0.0894, 0.7534], ["O", 0.8726, 0.8704, 0.4518], ["Tb", 0.6629, 0.7101, 0.6819]]}, "structure_after_r2scan": {"lattice_angstrom": [[10.88, 0.0, 0.0], [0.0, 10.88, 0.0], [0.0, 0.0, 31.13]], "sites_fractional": [["Si", 0.9809, 0.9698, 0.439], ["Si", 0.2889, 0.2545, 0.4437], ["Si", 0.0002, 0.5329, 0.4361], ["Si", 0.215, 0.7311, 0.4339], ["Si", 0.524, 0.0103, 0.4381], ["Si", 0.7281, 0.22, 0.4436], ["Si", 0.4854, 0.4757, 0.4447], ["Si", 0.7641, 0.7799, 0.4293], ["Si", 0.1243, 0.3697, 0.4034], ["Si", 0.3807, 0.1208, 0.3943], ["Si", 0.1173, 0.8735, 0.3904], ["Si", 0.3738, 0.6188, 0.3982], ["Si", 0.6274, 0.3718, 0.399], ["Si", 0.8753, 0.1225, 0.3981], ["Si", 0.6249, 0.8848, 0.3883], ["Si", 0.8716, 0.6321, 0.3884], ["Si", 0.0009, 0.2507, 0.3537], ["Si", 0.2508, 0.0004, 0.3501], ["Si", 0.9992, 0.7507, 0.346], ["Si", 0.2467, 0.4944, 0.3531], ["Si", 0.5028, 0.2509, 0.3508], ["Si", 0.7555, 0.0068, 0.3483], ["Si", 0.4962, 0.7473, 0.3509], ["Si", 0.746, 0.4956, 0.3505], ["Si", 0.125, 0.125, 0.3058], ["Si", 0.375, 0.375, 0.3058], ["Si", 0.125, 0.625, 0.3058], ["Si", 0.375, 0.875, 0.3058], ["Si", 0.625, 0.125, 0.3058], ["Si", 0.875, 0.375, 0.3058], ["Si", 0.625, 0.625, 0.3058], ["Si", 0.875, 0.875, 0.3058], ["Si", 0.0, 0.0, 0.2621], ["Si", 0.25, 0.25, 0.2621], ["Si", 0.0, 0.5, 0.2621], ["Si", 0.25, 0.75, 0.2621], ["Si", 0.5, 0.0, 0.2621], ["Si", 0.75, 0.25, 0.2621], ["Si", 0.5, 0.5, 0.2621], ["Si", 0.75, 0.75, 0.2621], ["Si", 0.125, 0.375, 0.2184], ["Si", 0.375, 0.125, 0.2184], ["Si", 0.125, 0.875, 0.2184], ["Si", 0.375, 0.625, 0.2184], ["Si", 0.625, 0.375, 0.2184], ["Si", 0.875, 0.125, 0.2184], ["Si", 0.625, 0.875, 0.2184], ["Si", 0.875, 0.625, 0.2184], ["Si", 0.0, 0.25, 0.1747], ["Si", 0.25, 0.0, 0.1747], ["Si", 0.0, 0.75, 0.1747], ["Si", 0.25, 0.5, 0.1747], ["Si", 0.5, 0.25, 0.1747], ["Si", 0.75, 0.0, 0.1747], ["Si", 0.5, 0.75, 0.1747], ["Si", 0.75, 0.5, 0.1747], ["Si", 0.125, 0.125, 0.1311], ["Si", 0.375, 0.375, 0.1311], ["Si", 0.125, 0.625, 0.1311], ["Si", 0.375, 0.875, 0.1311], ["Si", 0.625, 0.125, 0.1311], ["Si", 0.875, 0.375, 0.1311], ["Si", 0.625, 0.625, 0.1311], ["Si", 0.875, 0.875, 0.1311], ["Si", 0.9961, 0.0028, 0.0877], ["Si", 0.2561, 0.2475, 0.0859], ["Si", 0.9959, 0.5001, 0.087], ["Si", 0.252, 0.7488, 0.0877], ["Si", 0.5022, 0.9969, 0.0853], ["Si", 0.747, 0.2551, 0.0862], ["Si", 0.4967, 0.4993, 0.0868], ["Si", 0.755, 0.7501, 0.0853], ["Si", 0.1323, 0.3834, 0.0459], ["Si", 0.372, 0.1119, 0.0386], ["Si", 0.1189, 0.8711, 0.0466], ["Si", 0.3718, 0.6219, 0.0427], ["Si", 0.6172, 0.3765, 0.0404], ["Si", 0.8779, 0.1346, 0.0431], ["Si", 0.6352, 0.8792, 0.0406], ["Si", 0.8693, 0.6156, 0.0388], ["Si", 0.0333, 0.241, 0.0034], ["Si", 0.2104, 0.005, 0.9976], ["Si", 0.0182, 0.7311, 0.0022], ["Si", 0.2246, 0.5226, 0.9963], ["Si", 0.5119, 0.2297, 0.9972], ["Si", 0.7382, 0.0359, 0.997], ["Si", 0.5164, 0.7334, 0.004], ["Si", 0.7159, 0.5182, 0.9927], ["Sc", 0.46, 0.7418, 0.7656], ["O", 0.7481, 0.9674, 0.5697], ["Sc", 0.2832, 0.2599, 0.8285], ["O", 0.4474, 0.802, 0.9658], ["Sc", 0.2509, 0.4667, 0.5709], ["O", 0.4426, 0.1987, 0.8568], ["O", 0.9482, 0.5203, 0.7801], ["O", 0.382, 0.3694, 0.4554], ["O", 0.2743, 0.8613, 0.6423], ["O", 0.3958, 0.8477, 0.5579], ["O", 0.2905, 0.4635, 0.7009], ["Sc", 0.1106, 0.8673, 0.7775], ["O", 0.7486, 0.0269, 0.7211], ["Sc", 0.4168, 0.8908, 0.6792], ["O", 0.0848, 0.3648, 0.7198], ["O", 0.1059, 0.6348, 0.4562], ["O", 0.5909, 0.5189, 0.7154], ["Tb", 0.119, 0.3728, 0.9029], ["Tb", 0.7282, 0.1644, 0.5655], ["O", 0.5366, 0.5374, 0.8804], ["O", 0.9813, 0.8003, 0.9578], ["Tb", 0.9211, 0.8692, 0.5836], ["O", 0.7527, 0.4437, 0.8316], ["O", 0.4052, 0.3675, 0.5578], ["Tb", 0.7257, 0.5569, 0.772], ["O", 0.6524, 0.2574, 0.8894], ["Sc", 0.7386, 0.1825, 0.7549], ["O", 0.6103, 0.6237, 0.9859], ["O", 0.1198, 0.8192, 0.5566], ["O", 0.9012, 0.684, 0.5484], ["O", 0.7915, 0.695, 0.8304], ["O", 0.3136, 0.2016, 0.7613], ["O", 0.587, 0.219, 0.7186], ["O", 0.6146, 0.0803, 0.7937], ["O", 0.828, 0.6227, 0.713], ["O", 0.0999, 0.036, 0.8028], ["O", 0.0769, 0.6104, 0.7062], ["O", 0.0499, 0.0036, 0.4832], ["O", 0.2856, 0.1722, 0.488], ["Sc", 0.7475, 0.6237, 0.5156], ["O", 0.2769, 0.6216, 0.5355], ["O", 0.4878, 0.3788, 0.6499], ["O", 0.7648, 0.4651, 0.5534], ["O", 0.2991, 0.713, 0.8905], ["Tb", 0.3523, 0.0979, 0.9162], ["O", 0.0125, 0.0134, 0.6201], ["O", 0.1621, 0.1457, 0.6794], ["O", 0.4496, 0.2604, 0.9497], ["O", 0.3233, 0.4163, 0.8607], ["Tb", 0.1788, 0.5147, 0.7625], ["O", 0.2155, 0.3512, 0.6245], ["O", 0.1456, 0.6964, 0.7981], ["O", 0.6814, 0.7268, 0.4685], ["Sc", 0.927, 0.3815, 0.824], ["O", 0.4631, 0.7206, 0.6955], ["O", 0.992, 0.3106, 0.9592], ["O", 0.8756, 0.7572, 0.6428], ["O", 0.0275, 0.8048, 0.8736], ["Sc", 0.72, 0.567, 0.8808], ["O", 0.5826, 0.9007, 0.6442], ["O", 0.4393, 0.0774, 0.6843], ["Tb", 0.754, 0.8798, 0.7898], ["O", 0.0757, 0.4525, 0.5417], ["Tb", 0.2188, 0.9661, 0.5179], ["Sc", 0.1377, 0.4921, 0.6586], ["Sc", 0.0868, 0.6428, 0.529], ["Sc", 0.6069, 0.1037, 0.8581], ["O", 0.3678, 0.5827, 0.7808], ["O", 0.961, 0.4316, 0.6492], ["O", 0.231, 0.1191, 0.5719], ["Sc", 0.3753, 0.5982, 0.845], ["Tb", 0.0742, 0.207, 0.6073], ["O", 0.7511, 0.4616, 0.9449], ["Tb", 0.334, 0.2674, 0.6781], ["Tb", 0.5054, 0.7864, 0.8998], ["O", 0.6093, 0.696, 0.5538], ["O", 0.7009, 0.7352, 0.9093], ["O", 0.6193, 0.1192, 0.4549], ["Tb", 0.4554, 0.7341, 0.5005], ["O", 0.9345, 0.8139, 0.771], ["O", 0.6822, 0.5424, 0.6358], ["O", 0.2302, 0.9484, 0.9483], ["Sc", 0.9633, 0.7485, 0.7047], ["Sc", 0.9309, 0.4588, 0.7142], ["O", 0.808, 0.9983, 0.8513], ["O", 0.388, 0.5904, 0.6138], ["Tb", 0.5494, 0.5032, 0.5806], ["Sc", 0.2744, 0.7382, 0.5921], ["Sc", 0.1411, 0.974, 0.6611], ["O", 0.6369, 0.1475, 0.9841], ["O", 0.784, 0.3596, 0.7304], ["Sc", 0.9805, 0.6637, 0.8279], ["O", 0.2657, 0.8043, 0.4754], ["O", 0.8023, 0.0262, 0.9491], ["Sc", 0.5663, 0.9125, 0.5772], ["O", 0.2039, 0.1915, 0.8825], ["O", 0.7005, 0.2117, 0.6355], ["Tb", 0.8715, 0.5636, 0.6086], ["O", 0.6459, 0.7504, 0.7531], ["O", 0.1341, 0.6443, 0.9818], ["O", 0.9998, 0.5104, 0.8671], ["O", 0.9186, 0.2379, 0.5658], ["Sc", 0.3811, 0.1932, 0.5464], ["O", 0.5283, 0.0943, 0.5658], ["O", 0.1257, 0.1284, 0.9878], ["O", 0.488, 0.747, 0.8288], ["Sc", 0.6515, 0.3691, 0.6796], ["Sc", 0.6348, 0.0787, 0.6714], ["Tb", 0.8075, 0.2529, 0.9321], ["Sc", 0.4909, 0.3578, 0.892], ["Sc", 0.4356, 0.5433, 0.6779], ["O", 0.4784, 0.933, 0.4792], ["Sc", 0.9081, 0.3718, 0.5228], ["O", 0.7804, 0.2585, 0.4911], ["O", 0.9054, 0.1987, 0.7889], ["O", 0.9374, 0.2516, 0.8767], ["Tb", 0.8494, 0.8611, 0.9068], ["Tb", 0.1017, 0.1886, 0.7502], ["O", 0.1243, 0.3344, 0.8065], ["Sc", 0.962, 0.1022, 0.8395], ["O", 0.3998, 0.9142, 0.7476], ["O", 0.5092, 0.9863, 0.8928], ["O", 0.5355, 0.5334, 0.4898], ["O", 0.0925, 0.8901, 0.7141], ["Sc", 0.1564, 0.782, 0.9193], ["O", 0.2444, 0.4509, 0.9519], ["O", 0.1318, 0.6035, 0.6064], ["O", 0.9075, 0.5142, 0.4773], ["Sc", 0.4594, 0.0912, 0.7515], ["O", 0.872, 0.8683, 0.4504], ["Tb", 0.6698, 0.7083, 0.6795]]}, "definitions": "The barrier for holes is the channel's valence edge less the insulator's, and that for electrons is the insulator's conduction edge less the channel's. By our own rule, the glass's valence edge passes over one filled level for every 20 anions, which in oxides usually puts it 0.2 to 0.7 eV under the highest, and with nitrogen can put it further. Its conduction edge passes over up to as many empty levels that are spread over fewer than ten atoms.", "run_times": ["r²SCAN and HSE06 on the channel's crystal in our DFT code (8 atoms): 26 s on 16 vCPUs (Intel Xeon).", "melt, quench and vibrations of the glass with PET-MAD, 6 runs (100 atoms): 1,749 to 2,711 s each on 4 vCPUs (AMD EPYC).", "r²SCAN relaxation of the glass in our DFT code, 6 runs (100 atoms): 180 to 730 s each on 16 vCPUs (AMD EPYC, Intel Xeon).", "levels of the glass in our DFT code, once with HSE06 and twice with dielectric-dependent PBE0, 6 runs (100 atoms): 211 to 545 s each on 16 vCPUs (AMD EPYC, Intel Xeon).", "melt and quench of the insulator on the channel with PET-MAD, 10 runs (219 atoms): 532 to 1,207 s each on 16 vCPUs (AMD EPYC, Intel Xeon).", "r²SCAN relaxation of the stack in our DFT code, 10 runs (219 atoms): 108 to 505 s each on 16 vCPUs (AMD EPYC, Intel Xeon)."]}